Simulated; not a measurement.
{"formula": "Zn", "space_group": "P6_3/mmc", "property": "plasma frequency and Fermi velocity", "method": {"name": "r²SCAN", "program": "The DFT code and BoltzTraP2 26.3.1", "known_error": "In our tests on 28 metals, its plasma frequencies missed the measured ones by 13% in the median and were mostly too high, most of all in the magnets Fe and FeSn, at 1.7 and 2.6 times the measured."}, "notes": ["BoltzTraP2 interpolated the bands from 520 irreducible k-points. The sums over the Fermi surface are at 300 K, without spin–orbit coupling. The plasma frequency is Drude's, unscreened. All electrons are taken to have one mean free path λ, which isn't calculated. Correlations that make electrons heavier are left out."], "caution": "The crystal's structure or ground state is in some doubt; see the notes after the results.", "values": {"plasma_frequency_eV": 9.09, "rms_fermi_velocity_1e5_m_per_s": 15.6, "resistivity_times_mean_free_path_1e-16_ohm_m2": 9.77, "lowest_plasma_frequency_eV": 8.21, "highest_plasma_frequency_eV": 10.63, "resistivity_times_mean_free_path_along_best_axis_1e-16_ohm_m2": 7.53, "resistivity_times_mean_free_path_along_worst_axis_1e-16_ohm_m2": 11.5}, "measured": ["Measured: plasma energy 10.01 eV.", "Measured: plasma energy 10 eV."], "structure": {"cell": {"a": 2.623, "c": 4.812}, "sites": [["Zn", "2c", "1/3", "2/3", 0.25]], "relaxed_in": "r²SCAN", "starting_structure": "a measured one from the Crystallography Open Database"}, "ground_state": {"method": "r²SCAN", "program": "dft", "energy_above_hull_meV_per_atom": 0, "magnetic_order": "none"}, "notes_on_the_results": {"notes": ["The plasma frequency is 8.21 eV in the ab plane and 10.63 along c, with a root mean square of 9.09.", "The resistivity times λ is 11.5 × 10⁻¹⁶ Ω m² in the ab plane and 7.53 along c, with a harmonic mean of 9.77.", "The remaining notes are on the crystal's structure and ground state.", "Its volume ends 6% smaller than in the measured structure from which it began, which is beyond the usual error."]}, "run_times": {"this_property": ["r²SCAN single point with band energies, 3 runs (2 atoms, 1,800 k-points): from 2 s (bands at 222 k-points) to 3 s (bands at 520 k-points) on 4 vCPUs (AMD EPYC), summing to 7 s.", "BoltzTraP2, band interpolation and Boltzmann transport, 2 runs (2 atoms, 4 bands): 6 s (222 irreducible k-points) and 7 s (520 irreducible k-points) on 4 vCPUs (Intel Xeon).", "Together these used 80 vCPU-seconds."]}}